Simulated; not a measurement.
{"formula": "C16H10Cl4O6Zn", "space_group": "P-1", "property": "electric field gradients and quadrupole couplings", "method": {"name": "r²SCAN+rVV10", "program": "dft", "known_error": "In our tests on 74 crystals, 83 quadrupole couplings of various elements lay typically 10% from the measured ones, and within 25% four times in five, though small ones can be far off."}, "notes": ["The gradients are for atoms at rest. Vzz is the tensor's principal value of largest size. A coupling is the size of eQVzz/h, for the isotope's tabulated quadrupole moment Q (Stone, IAEA, INDC(NDS)-0833, 2021). A site's number counts its element's sites in the structure's order.", "Our tests had no ²H. Where water or a CH₃, NH₃ or NH₄ group turns, a measured coupling is an average, and can be far smaller.", "The remaining notes are on the crystal's structure and ground state.", "The gap in r²SCAN+rVV10 is typically 20 to 30% too narrow, by our tests."], "caution": "Some of these results are doubtful; see the notes after them.", "values": {"sites": {"Zn": {"Vzz_1e21_V_per_m2": 2.7, "asymmetry": 0.72, "isotope": "67Zn", "quadrupole_coupling_size_MHz": 7.97, "highest_NQR_line_MHz": 2.21}, "H1": {"Vzz_1e21_V_per_m2": 2.9, "asymmetry": 0.07, "isotope": "2H", "quadrupole_coupling_size_MHz": 0.201, "highest_NQR_line_MHz": 0.154}, "H2": {"Vzz_1e21_V_per_m2": 2.59, "asymmetry": 0.08, "isotope": "2H", "quadrupole_coupling_size_MHz": 0.179, "highest_NQR_line_MHz": 0.138}, "H3": {"Vzz_1e21_V_per_m2": 2.86, "asymmetry": 0.07, "isotope": "2H", "quadrupole_coupling_size_MHz": 0.198, "highest_NQR_line_MHz": 0.152}, "H4": {"Vzz_1e21_V_per_m2": 2.95, "asymmetry": 0.07, "isotope": "2H", "quadrupole_coupling_size_MHz": 0.204, "highest_NQR_line_MHz": 0.156}, "H5": {"Vzz_1e21_V_per_m2": 2.8, "asymmetry": 0.08, "isotope": "2H", "quadrupole_coupling_size_MHz": 0.193, "highest_NQR_line_MHz": 0.149}, "H6": {"Vzz_1e21_V_per_m2": 2.93, "asymmetry": 0.1, "isotope": "2H", "quadrupole_coupling_size_MHz": 0.202, "highest_NQR_line_MHz": 0.157}, "H7": {"Vzz_1e21_V_per_m2": 2.63, "asymmetry": 0.08, "isotope": "2H", "quadrupole_coupling_size_MHz": 0.182, "highest_NQR_line_MHz": 0.14}, "H8": {"Vzz_1e21_V_per_m2": 2.68, "asymmetry": 0.1, "isotope": "2H", "quadrupole_coupling_size_MHz": 0.185, "highest_NQR_line_MHz": 0.143}, "H9": {"Vzz_1e21_V_per_m2": 2.61, "asymmetry": 0.08, "isotope": "2H", "quadrupole_coupling_size_MHz": 0.181, "highest_NQR_line_MHz": 0.139}, "H10": {"Vzz_1e21_V_per_m2": 2.89, "asymmetry": 0.11, "isotope": "2H", "quadrupole_coupling_size_MHz": 0.2, "highest_NQR_line_MHz": 0.155}, "C1": {"Vzz_1e21_V_per_m2": 2.89, "asymmetry": 0.9}, "C2": {"Vzz_1e21_V_per_m2": 2.59, "asymmetry": 0.2}, "C3": {"Vzz_1e21_V_per_m2": -3.12, "asymmetry": 0.88}, "C4": {"Vzz_1e21_V_per_m2": 4.06, "asymmetry": 0.55}, "C5": {"Vzz_1e21_V_per_m2": -2.97, "asymmetry": 0.47}, "C6": {"Vzz_1e21_V_per_m2": 2.09, "asymmetry": 0.13}, "C7": {"Vzz_1e21_V_per_m2": 1.82, "asymmetry": 0.28}, "C8": {"Vzz_1e21_V_per_m2": 3.19, "asymmetry": 0.83}, "C9": {"Vzz_1e21_V_per_m2": 4.18, "asymmetry": 0.41}, "C10": {"Vzz_1e21_V_per_m2": -2.95, "asymmetry": 0.52}, "C11": {"Vzz_1e21_V_per_m2": 4.13, "asymmetry": 0.48}, "C12": {"Vzz_1e21_V_per_m2": 2.29, "asymmetry": 0.34}, "C13": {"Vzz_1e21_V_per_m2": 2.28, "asymmetry": 0.14}, "C14": {"Vzz_1e21_V_per_m2": 3.86, "asymmetry": 0.33}, "C15": {"Vzz_1e21_V_per_m2": -3.11, "asymmetry": 0.82}, "C16": {"Vzz_1e21_V_per_m2": 2.11, "asymmetry": 0.3}, "O1": {"Vzz_1e21_V_per_m2": -10.5, "asymmetry": 0.88, "isotope": "17O", "quadrupole_coupling_size_MHz": 6.5, "highest_NQR_line_MHz": 1.75}, "O2": {"Vzz_1e21_V_per_m2": -11.2, "asymmetry": 0.93, "isotope": "17O", "quadrupole_coupling_size_MHz": 6.92, "highest_NQR_line_MHz": 1.85}, "O3": {"Vzz_1e21_V_per_m2": 17.7, "asymmetry": 0.71, "isotope": "17O", "quadrupole_coupling_size_MHz": 11.0, "highest_NQR_line_MHz": 3.04}, "O4": {"Vzz_1e21_V_per_m2": -11.4, "asymmetry": 0.97, "isotope": "17O", "quadrupole_coupling_size_MHz": 7.05, "highest_NQR_line_MHz": 1.87}, "O5": {"Vzz_1e21_V_per_m2": 18.3, "asymmetry": 0.68, "isotope": "17O", "quadrupole_coupling_size_MHz": 11.3, "highest_NQR_line_MHz": 3.15}, "O6": {"Vzz_1e21_V_per_m2": 11.0, "asymmetry": 0.94, "isotope": "17O", "quadrupole_coupling_size_MHz": 6.8, "highest_NQR_line_MHz": 1.82}, "Cl1": {"Vzz_1e21_V_per_m2": 35.8, "asymmetry": 0.16, "Vzz_axis": "towards a neighbouring C", "isotope": "35Cl", "quadrupole_coupling_size_MHz": 70.8, "highest_NQR_line_MHz": 35.5}, "Cl2": {"Vzz_1e21_V_per_m2": 36.3, "asymmetry": 0.14, "Vzz_axis": "towards a neighbouring C", "isotope": "35Cl", "quadrupole_coupling_size_MHz": 71.7, "highest_NQR_line_MHz": 36.0}, "Cl3": {"Vzz_1e21_V_per_m2": 35.8, "asymmetry": 0.11, "Vzz_axis": "towards a neighbouring C", "isotope": "35Cl", "quadrupole_coupling_size_MHz": 70.7, "highest_NQR_line_MHz": 35.4}, "Cl4": {"Vzz_1e21_V_per_m2": 35.6, "asymmetry": 0.12, "Vzz_axis": "towards a neighbouring C", "isotope": "35Cl", "quadrupole_coupling_size_MHz": 70.4, "highest_NQR_line_MHz": 35.3}}}, "structure": {"cell": {"a": 4.666, "b": 10.249, "c": 18.537, "alpha": 80.19, "beta": 90.49, "gamma": 83.2}, "sites": [["Zn", "2i", 0.1704, 0.0373, 0.4127], ["H", "2i", 0.1682, 0.6113, 0.9017], ["H", "2i", 0.1877, 0.6021, 0.4598], ["H", "2i", 0.2365, 0.3355, 0.2662], ["H", "2i", 0.3412, 0.063, 0.0252], ["H", "2i", 0.3099, 0.3247, 0.8016], ["H", "2i", 0.39, 0.7678, 0.8109], ["H", "2i", 0.3754, 0.0814, 0.2372], ["H", "2i", 0.425, 0.9129, 0.2777], ["H", "2i", 0.4993, 0.6251, 0.5091], ["H", "2i", 0.4541, 0.3063, 0.3895], ["C", "2i", 0.0532, 0.0107, 0.112], ["C", "2i", 0.1039, 0.7172, 0.8974], ["C", "2i", 0.1007, 0.2354, 0.0567], ["C", "2i", 0.1392, 0.7733, 0.5099], ["C", "2i", 0.1555, 0.9438, 0.8411], ["C", "2i", 0.1811, 0.0994, 0.0611], ["C", "2i", 0.2299, 0.8069, 0.8461], ["C", "2i", 0.2426, 0.4218, 0.6897], ["C", "2i", 0.2638, 0.6295, 0.5104], ["C", "2i", 0.3016, 0.5265, 0.635], ["C", "2i", 0.3, 0.97, 0.6756], ["C", "2i", 0.3593, 0.4063, 0.7601], ["C", "2i", 0.3881, 0.4017, 0.2784], ["C", "2i", 0.4596, 0.0014, 0.7411], ["C", "2i", 0.4562, 0.5042, 0.2248], ["C", "2i", 0.489, 0.6138, 0.6517], ["O", "2i", 0.0304, 0.9717, 0.6787], ["O", "2i", 0.0623, 0.2019, 0.4479], ["O", "2i", 0.1734, 0.5353, 0.5678], ["O", "2i", 0.2517, 0.8564, 0.4645], ["O", "2i", 0.2729, 0.0394, 0.795], ["O", "2i", 0.435, 0.9455, 0.6197], ["Cl", "2i", 0.0276, 0.3059, 0.669], ["Cl", "2i", 0.1517, 0.8416, 0.1178], ["Cl", "2i", 0.2622, 0.3445, 0.9925], ["Cl", "2i", 0.3036, 0.5222, 0.1378]], "relaxed_in": "r²SCAN+rVV10", "starting_structure": "a measured one from the Crystallography Open Database"}, "ground_state": {"method": "r²SCAN+rVV10", "program": "dft", "energy_above_hull_meV_per_atom": 284, "magnetic_order": "none"}, "notes_on_the_results": {"notes": ["By Löwdin's projections, Cl1's p orbital along the axis of Vzz holds 1.27 electrons, and the two across it 1.93 each on average; Cl2's p orbital along the axis of Vzz holds 1.26 electrons, and the two across it 1.93 each on average; Cl3's p orbital along the axis of Vzz holds 1.27 electrons, and the two across it 1.94 each on average. These counts move charge from anions to cations, so they compare only between sites with like neighbours, and to about 0.03 electron. In our tests such counts followed large changes of a gradient, but not always those of about 10%.", "Where the asymmetry is near 1, Vzz's sign and axis say little.", "The remaining notes are on the crystal's structure and ground state.", "Its volume ends 5% smaller than in the measured structure from which it began. The calculation leaves out thermal and zero-point expansion."]}, "run_times": {"this_property": ["r²SCAN+rVV10 single point with electric field gradients (74 atoms, 48 k-points): 43 s on 16 vCPUs (AMD EPYC).", "r²SCAN+rVV10 single point (74 atoms, 48 k-points): 93 s on 16 vCPUs (AMD EPYC).", "Together these used 36 vCPU-minutes."]}}